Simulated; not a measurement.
{"series": "AlN with n Ga on cation sites and n Y on cation sites, in a cell of 48 formula units, stress-free", "what_changes": "the number n", "about": "These values are gathered from the members' own records, and the series may have further members that aren't given here. A pair of members is compared in the methods that have both. The methods disagree on it if two put it in opposite orders, each by more than any stated margin, and it's otherwise too close to tell if one is within that margin. Signs are counted likewise. A percentage is null where the mean size is within the margin. Agreement between methods doesn't show that they're right.", "quantities": [{"quantity": "the rock salt phase's energy over the wurtzite phase's, in meV per formula unit", "methods_and_checks": ["DFT, from structures that the learned potential PET-MAD proposed. Each semilocal functional has its own relaxations, and any other method is a single point on those of r²SCAN+rVV10. Rock salt's cations are always quasi-random. The nearest checks against measurements follow, for r²SCAN+rVV10. The dopant's share past which rock salt is lower than wurtzite, against where it first appears in films: 33% off on 4 values (mark 25%). This missed our marks. It's 49% against 35 to 40% in AlScN, 37% against 58% in ZnMgO, and 19% against 30% in AlCrN."], "members": [{"member": "n = 0 (Al48N48)", "r²SCAN+rVV10": 300.9, "r²SCAN": 342.2, "PBEsol": 208.7, "LDA": 194.0, "HSE06": 290.4, "RPA@r²SCAN": 313.4}, {"member": "n = 2 (Al44Ga2Y2N48)", "r²SCAN+rVV10": 355.4, "r²SCAN": 397.6, "PBEsol": 259.8, "LDA": 249.6, "HSE06": 348.1}, {"member": "n = 4 (Al40Ga4Y4N48)", "r²SCAN+rVV10": 379.6, "r²SCAN": 422.3, "PBEsol": 284.6, "LDA": 277.3, "HSE06": 376.8}, {"member": "n = 6 (Al36Ga6Y6N48)", "r²SCAN+rVV10": 391.2, "r²SCAN": 434.3, "PBEsol": 298.9, "LDA": 293.6, "HSE06": 393.4}, {"member": "n = 8 (Al32Ga8Y8N48)", "r²SCAN+rVV10": 394.4, "r²SCAN": 437.7, "PBEsol": 305.6, "LDA": 301.7, "HSE06": 402.3}], "agreement": {"margin": 2.0, "all methods": {"on_each_member's_sign": {"agree": 5, "disagree": 0}, "on_each_pair's_order": {"agree": 10, "disagree": 0}}, "r²SCAN against r²SCAN+rVV10": {"on_each_member's_sign": {"agree": 5, "disagree": 0}, "on_each_pair's_order": {"agree": 10, "disagree": 0}, "mean_difference": 42.5, "mean_absolute_difference_as_percent_of_the_mean_size": 11.7, "mean_absolute_difference_in_changes_between_members_as_percent_of_their_mean_size": 2.2}, "PBEsol against r²SCAN+rVV10": {"on_each_member's_sign": {"agree": 5, "disagree": 0}, "on_each_pair's_order": {"agree": 10, "disagree": 0}, "mean_difference": -92.8, "mean_absolute_difference_as_percent_of_the_mean_size": 25.5, "mean_absolute_difference_in_changes_between_members_as_percent_of_their_mean_size": 7.4}, "LDA against r²SCAN+rVV10": {"on_each_member's_sign": {"agree": 5, "disagree": 0}, "on_each_pair's_order": {"agree": 10, "disagree": 0}, "mean_difference": -101.0, "mean_absolute_difference_as_percent_of_the_mean_size": 27.7, "mean_absolute_difference_in_changes_between_members_as_percent_of_their_mean_size": 16.4}, "HSE06 against r²SCAN+rVV10": {"on_each_member's_sign": {"agree": 5, "disagree": 0}, "on_each_pair's_order": {"agree": 10, "disagree": 0}, "mean_difference": -2.1, "mean_absolute_difference_as_percent_of_the_mean_size": 1.7, "mean_absolute_difference_in_changes_between_members_as_percent_of_their_mean_size": 20.8}}}, {"quantity": "the wurtzite phase's gap, in eV", "methods_and_checks": ["DFT, from structures that the learned potential PET-MAD proposed. Each semilocal functional has its own relaxations, and any other method is a single point on those of r²SCAN+rVV10. The gap counts a defect's level. The nearest checks against measurements follow. The HSE06 gap, against AlScN, AlBN, AlYN and ZnMgO films: 12% off on 13 values (mark 10%); the changes are 39% off; 7 of 8 go the right way. This missed our marks."], "members": [{"member": "n = 0 (Al48N48)", "r²SCAN+rVV10": 4.89, "r²SCAN": 4.9, "PBEsol": 4.11, "LDA": 4.42, "HSE06": 5.63, "G₀W₀@r²SCAN": 6.42}, {"member": "n = 2 (Al44Ga2Y2N48)", "r²SCAN+rVV10": 4.45, "r²SCAN": 4.47, "PBEsol": 3.75, "LDA": 4.01, "HSE06": 5.25}, {"member": "n = 4 (Al40Ga4Y4N48)", "r²SCAN+rVV10": 3.88, "r²SCAN": 3.9, "PBEsol": 3.24, "LDA": 3.46, "HSE06": 4.69}, {"member": "n = 6 (Al36Ga6Y6N48)", "r²SCAN+rVV10": 3.65, "r²SCAN": 3.66, "PBEsol": 3.05, "LDA": 3.25, "HSE06": 4.45}, {"member": "n = 8 (Al32Ga8Y8N48)", "r²SCAN+rVV10": 3.34, "r²SCAN": 3.36, "PBEsol": 2.77, "LDA": 2.95, "HSE06": 4.14}], "agreement": {"margin": 0.03, "all methods": {"on_each_member's_sign": {"agree": 5, "disagree": 0}, "on_each_pair's_order": {"agree": 10, "disagree": 0}}, "r²SCAN against r²SCAN+rVV10": {"on_each_member's_sign": {"agree": 5, "disagree": 0}, "on_each_pair's_order": {"agree": 10, "disagree": 0}, "mean_difference": 0.016, "mean_absolute_difference_as_percent_of_the_mean_size": 0.4, "mean_absolute_difference_in_changes_between_members_as_percent_of_their_mean_size": 0.8}, "PBEsol against r²SCAN+rVV10": {"on_each_member's_sign": {"agree": 5, "disagree": 0}, "on_each_pair's_order": {"agree": 10, "disagree": 0}, "mean_difference": -0.658, "mean_absolute_difference_as_percent_of_the_mean_size": 16.3, "mean_absolute_difference_in_changes_between_members_as_percent_of_their_mean_size": 13.3}, "LDA against r²SCAN+rVV10": {"on_each_member's_sign": {"agree": 5, "disagree": 0}, "on_each_pair's_order": {"agree": 10, "disagree": 0}, "mean_difference": -0.424, "mean_absolute_difference_as_percent_of_the_mean_size": 10.5, "mean_absolute_difference_in_changes_between_members_as_percent_of_their_mean_size": 5.1}, "HSE06 against r²SCAN+rVV10": {"on_each_member's_sign": {"agree": 5, "disagree": 0}, "on_each_pair's_order": {"agree": 10, "disagree": 0}, "mean_difference": 0.79, "mean_absolute_difference_as_percent_of_the_mean_size": 19.5, "mean_absolute_difference_in_changes_between_members_as_percent_of_their_mean_size": 3.6}}}, {"quantity": "the barrier to uniform reversal by the layered hexagonal structure, in meV per formula unit", "methods_and_checks": ["DFT, from structures that the learned potential PET-MAD proposed. Each semilocal functional has its own relaxations, and any other method is a single point on those of r²SCAN+rVV10. A barrier is its top over the starting state, so it leaves out the larger climb from any lower structure on the way. Barriers have no measured values. The nearest checks against measurements follow, for r²SCAN+rVV10. The steepest slope of a uniform reversal's energy against its polarisation, in stress-free cells, against alloy films' coercive fields: 4.0 times as large on 9 values (mark 50%). This missed our marks. In clamped AlScN it's 6 times. Films switch by nuclei and moving walls. That slope's relative changes, against those of coercive fields: the changes are 39% off; 12 of 14 go the right way. This met our marks."], "members": [{"member": "n = 0 (Al48N48)", "r²SCAN+rVV10": 226.2, "r²SCAN": 234.8, "PBEsol": 194.5, "LDA": 194.1, "HSE06": 223.6, "RPA@r²SCAN": 243.0}, {"member": "n = 2 (Al44Ga2Y2N48)", "r²SCAN+rVV10": 237.1, "r²SCAN": 246.2, "PBEsol": 201.0, "LDA": 201.2, "HSE06": 233.6}, {"member": "n = 4 (Al40Ga4Y4N48)", "r²SCAN+rVV10": 246.7, "r²SCAN": 256.2, "PBEsol": 208.3, "LDA": 209.3, "HSE06": 242.9}, {"member": "n = 6 (Al36Ga6Y6N48)", "r²SCAN+rVV10": 243.8, "r²SCAN": 253.1, "PBEsol": 203.5, "LDA": 204.7, "HSE06": 239.9}, {"member": "n = 8 (Al32Ga8Y8N48)", "r²SCAN+rVV10": 261.8, "r²SCAN": 270.3, "PBEsol": 220.0, "LDA": 223.5, "HSE06": 257.0}], "agreement": {"margin": 2.0, "all methods": {"on_each_member's_sign": {"agree": 5, "disagree": 0}, "on_each_pair's_order": {"agree": 10, "disagree": 0}}, "r²SCAN against r²SCAN+rVV10": {"on_each_member's_sign": {"agree": 5, "disagree": 0}, "on_each_pair's_order": {"agree": 10, "disagree": 0}, "mean_difference": 9.0, "mean_absolute_difference_as_percent_of_the_mean_size": 3.7, "mean_absolute_difference_in_changes_between_members_as_percent_of_their_mean_size": 3.3}, "PBEsol against r²SCAN+rVV10": {"on_each_member's_sign": {"agree": 5, "disagree": 0}, "on_each_pair's_order": {"agree": 10, "disagree": 0}, "mean_difference": -37.7, "mean_absolute_difference_as_percent_of_the_mean_size": 15.5, "mean_absolute_difference_in_changes_between_members_as_percent_of_their_mean_size": 30.2}, "LDA against r²SCAN+rVV10": {"on_each_member's_sign": {"agree": 5, "disagree": 0}, "on_each_pair's_order": {"agree": 10, "disagree": 0}, "mean_difference": -36.6, "mean_absolute_difference_as_percent_of_the_mean_size": 15.0, "mean_absolute_difference_in_changes_between_members_as_percent_of_their_mean_size": 20.3}, "HSE06 against r²SCAN+rVV10": {"on_each_member's_sign": {"agree": 5, "disagree": 0}, "on_each_pair's_order": {"agree": 10, "disagree": 0}, "mean_difference": -3.72, "mean_absolute_difference_as_percent_of_the_mean_size": 1.5, "mean_absolute_difference_in_changes_between_members_as_percent_of_their_mean_size": 5.9}}}, {"quantity": "the barrier on the lowest free path found, in meV per formula unit", "methods_and_checks": ["DFT, from structures that the learned potential PET-MAD proposed. Each semilocal functional has its own relaxations, and any other method is a single point on those of r²SCAN+rVV10. A barrier is its top over the starting state, so it leaves out the larger climb from any lower structure on the way. On a free path the rows of atoms needn't reverse in step, so its barrier depends on the cell's size. The main method is r²SCAN+rVV10. The other methods have only the saddle that is highest in the main one. Barriers have no measured values. The nearest checks against measurements follow, for r²SCAN+rVV10. The steepest slope of a uniform reversal's energy against its polarisation, in stress-free cells, against alloy films' coercive fields: 4.0 times as large on 9 values (mark 50%). This missed our marks. In clamped AlScN it's 6 times. Films switch by nuclei and moving walls. That slope's relative changes, against those of coercive fields: the changes are 39% off; 12 of 14 go the right way. This met our marks."], "members": [{"member": "n = 0 (Al48N48)", "r²SCAN+rVV10": 95.0, "r²SCAN": 91.4, "PBEsol": 92.5, "LDA": 96.0, "HSE06": 92.0}, {"member": "n = 2 (Al44Ga2Y2N48)", "r²SCAN+rVV10": 86.1, "r²SCAN": 82.7, "PBEsol": 83.9, "LDA": 87.2, "HSE06": 82.6}, {"member": "n = 4 (Al40Ga4Y4N48)", "r²SCAN+rVV10": 78.1, "r²SCAN": 74.3, "PBEsol": 76.8, "LDA": 80.1, "HSE06": 74.4}, {"member": "n = 6 (Al36Ga6Y6N48)", "r²SCAN+rVV10": 70.4, "r²SCAN": 65.9, "PBEsol": 70.2, "LDA": 74.1, "HSE06": 65.4}, {"member": "n = 8 (Al32Ga8Y8N48)", "r²SCAN+rVV10": 71.0, "r²SCAN": 66.2, "PBEsol": 69.7, "LDA": 73.8, "HSE06": 65.6}], "agreement": {"margin": 2.0, "all methods": {"on_each_member's_sign": {"agree": 5, "disagree": 0}, "on_each_pair's_order": {"agree": 9, "disagree": 0, "too_close_to_tell": 1}}, "r²SCAN against r²SCAN+rVV10": {"on_each_member's_sign": {"agree": 5, "disagree": 0}, "on_each_pair's_order": {"agree": 9, "disagree": 0, "too_close_to_tell": 1}, "mean_difference": -4.02, "mean_absolute_difference_as_percent_of_the_mean_size": 5.0, "mean_absolute_difference_in_changes_between_members_as_percent_of_their_mean_size": 5.8}, "PBEsol against r²SCAN+rVV10": {"on_each_member's_sign": {"agree": 5, "disagree": 0}, "on_each_pair's_order": {"agree": 9, "disagree": 0, "too_close_to_tell": 1}, "mean_difference": -1.5, "mean_absolute_difference_as_percent_of_the_mean_size": 1.9, "mean_absolute_difference_in_changes_between_members_as_percent_of_their_mean_size": 8.6}, "LDA against r²SCAN+rVV10": {"on_each_member's_sign": {"agree": 5, "disagree": 0}, "on_each_pair's_order": {"agree": 9, "disagree": 0, "too_close_to_tell": 1}, "mean_difference": 2.12, "mean_absolute_difference_as_percent_of_the_mean_size": 2.6, "mean_absolute_difference_in_changes_between_members_as_percent_of_their_mean_size": 11.0}, "HSE06 against r²SCAN+rVV10": {"on_each_member's_sign": {"agree": 5, "disagree": 0}, "on_each_pair's_order": {"agree": 9, "disagree": 0, "too_close_to_tell": 1}, "mean_difference": -4.12, "mean_absolute_difference_as_percent_of_the_mean_size": 5.1, "mean_absolute_difference_in_changes_between_members_as_percent_of_their_mean_size": 9.8}}}, {"quantity": "the polarisation that reverses by the layered hexagonal structure, in μC/cm²", "methods_and_checks": ["DFT, from structures that the learned potential PET-MAD proposed. Each semilocal functional has its own relaxations, and any other method is a single point on those of r²SCAN+rVV10. The nearest checks against measurements follow, for r²SCAN+rVV10. The polarisation, against the remanent one of AlScN, AlBN, AlYN, AlGdN, GaScN and ZnMgO films: 7% off on 15 values (mark 10%); the changes are 37% off; 6 of 6 go the right way. This met our marks."], "members": [{"member": "n = 0 (Al48N48)", "r²SCAN+rVV10": 135.0, "r²SCAN": 134.7, "PBEsol": 133.8, "LDA": 136.0}, {"member": "n = 2 (Al44Ga2Y2N48)", "r²SCAN+rVV10": 131.4, "r²SCAN": 131.2, "PBEsol": 130.3, "LDA": 132.4}, {"member": "n = 4 (Al40Ga4Y4N48)", "r²SCAN+rVV10": 128.2, "r²SCAN": 128.0, "PBEsol": 127.2, "LDA": 129.2}, {"member": "n = 6 (Al36Ga6Y6N48)", "r²SCAN+rVV10": 125.0, "r²SCAN": 124.8, "PBEsol": 124.1, "LDA": 126.1}, {"member": "n = 8 (Al32Ga8Y8N48)", "r²SCAN+rVV10": 120.6, "r²SCAN": 120.4, "PBEsol": 119.7, "LDA": 121.6}], "agreement": {"margin": 0.3, "all methods": {"on_each_member's_sign": {"agree": 5, "disagree": 0}, "on_each_pair's_order": {"agree": 10, "disagree": 0}}, "r²SCAN against r²SCAN+rVV10": {"on_each_member's_sign": {"agree": 5, "disagree": 0}, "on_each_pair's_order": {"agree": 10, "disagree": 0}, "mean_difference": -0.22, "mean_absolute_difference_as_percent_of_the_mean_size": 0.2, "mean_absolute_difference_in_changes_between_members_as_percent_of_their_mean_size": 0.6}, "PBEsol against r²SCAN+rVV10": {"on_each_member's_sign": {"agree": 5, "disagree": 0}, "on_each_pair's_order": {"agree": 10, "disagree": 0}, "mean_difference": -1.02, "mean_absolute_difference_as_percent_of_the_mean_size": 0.8, "mean_absolute_difference_in_changes_between_members_as_percent_of_their_mean_size": 2.3}, "LDA against r²SCAN+rVV10": {"on_each_member's_sign": {"agree": 5, "disagree": 0}, "on_each_pair's_order": {"agree": 10, "disagree": 0}, "mean_difference": 1.02, "mean_absolute_difference_as_percent_of_the_mean_size": 0.8, "mean_absolute_difference_in_changes_between_members_as_percent_of_their_mean_size": 0.6}}}]}